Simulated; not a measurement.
{"material": "amorphous SiO₂/largely crystalline HfO₂ with an oxide layer of 75% Pb and 25% Th", "family": "dipole layers between amorphous silica and largely crystalline hafnia", "design": {"dopant": "Pb", "codopant": "Th", "share": 25}, "added_cations_1e14_per_cm2": {"Pb": 5.44, "Th": 1.81}, "method": "Learned potentials made this structure. NEP89 quenched the two films, and PET-MAD relaxed them, and then, with every mass set to 25 u, melted the middle of the stack at 5000 K, held it at 3200 K for 4.5 ps, cooled it to 1400 K in 9 ps and then to 100 K, and relaxed it. r²SCAN at 500 eV (PAW, Γ point, dipole correction) then relaxed it for up to 12 steps, towards 0.12 eV/Å. Atoms tagged 0 stayed where the potentials put them, and those tagged 2 moved as one body. The undoped stacks' and crystalline oxides' values were calculated beforehand in the DFT code, with the same PAW files. A threshold shift is the vacuum step of a blank, which is the same stack with a layer of HfO₂, less this stack's.", "check_against_measurements": "This method missed its check: for six elements, differences between mean shifts were 0.32 V off, where 0.25 was allowed and predicting no change gives 0.44. That supports a large change's direction, and not its size. The other quantities are unchecked. No measured shift was compared for Pb. No measured shift was compared for Th.", "limits": "There is no silicon channel, gate metal or fixed charge, and the layer was put at the interface by hand. The potentials have no explicit long-range electrostatics. PET-MAD's energies favour large dipoles more than r²SCAN's do, so it probably exaggerates differences between layers. The slab's free faces can set its gap. The melt's height is fixed by an assumed volume for each oxide, which the added thickness mostly repeats.", "note": "This is one small glass. Its step scatters from glass to glass by 0.6 to 1.2 V, depending on the layer, so only the mean of many is a prediction. A state's shares are as the DFT code divides it among the atoms, and another division would give other shares.", "zero_of_the_shifts": "The blank only adds HfO₂ to HfO₂, which should shift nothing, yet its vacuum step lies 0.26 ± 0.05 V from that of the stack with no layer, for an unknown cause. So the zero of these shifts is unsure by about that much, and those from the blank were mostly more negative than the measured ones.", "threshold_shift_of_all_cells_V": {"mean": -0.705, "standard_error": 0.078, "cells": 128, "mean_from_the_stack_with_no_layer": -0.44}, "r2SCAN": {"vacuum_step_hafnia_less_silica_eV": -0.249, "slab_gap_eV": 2.876, "highest_filled_state_shares": {"Si": 0.0, "O": 0.94, "Hf": 0.05, "Pb": 0.01, "Th": 0.0}, "lowest_empty_state_shares": {"Si": 0.03, "O": 0.39, "Hf": 0.0, "Pb": 0.58, "Th": 0.0}, "threshold_shift_V": -1.277, "largest_force_left_eV_per_angstrom": 0.184, "dopants": {"Pb": {"effective_coordination_number": 2.87, "oxygen_bond_angstrom": 2.315, "share_of_its_oxygens_on_Si": 0.71, "share_of_its_oxygens_on_Hf": 0.29}, "Th": {"effective_coordination_number": 6.36, "oxygen_bond_angstrom": 2.349, "share_of_its_oxygens_on_Si": 0.29, "share_of_its_oxygens_on_Hf": 0.79}}, "Si_O_Si_bridges": 42, "oxygens_on_one_Si": 12, "O_O_bonds": 0}, "structure_from_the_learned_potentials": {"cell_angstrom": [10.5, 10.5, 30.0], "elements": "Si Si O O Si O Si O Si Si O O O O O O Si O O Si O O Si O O O O O Si O O O O Si O O Si Si O O Si O Si Si O O Si Si O O O O O O Si O O O O O O O Si O O Si O Si Si O O Si O O O Hf Hf O Hf Hf O Hf Hf O O O O O O Hf O O O O O O O O O Hf Hf O O O Hf Hf O O O Hf O O O O Hf O Hf O O Hf Hf O Hf Hf Hf Hf O O O O O Hf O Hf O O O O O Hf O O O Hf O Pb O Pb Pb O Pb O O Th O Th O O Pb O O Pb", "tags": "101011110001111000100001101100000001100111100011101010011100011000010001112212221112122122111221222121121112122221211122121121211122221121211122111111111111111111", "positions_angstrom": [[1.708, 1.474, 16.275], [3.743, 7.962, 6.308], [7.934, 8.918, 12.178], [6.683, 7.696, 8.204], [8.723, 7.504, 12.287], [1.187, 7.704, 9.712], [6.382, 9.49, 12.156], [2.712, 5.647, 9.433], [7.82, 4.75, 7.362], [2.595, 2.684, 7.638], [5.491, 1.182, 6.475], [2.997, 4.437, 14.367], [5.76, 2.242, 17.787], [6.061, 2.812, 12.003], [6.046, 9.877, 10.57], [7.615, 5.301, 8.88], [2.109, 6.927, 8.618], [10.08, 1.79, 8.474], [5.509, 8.154, 12.531], [6.416, 6.373, 9.088], [4.412, 10.348, 8.437], [3.906, 3.559, 7.957], [4.159, 0.345, 6.9], [8.584, 1.087, 11.77], [5.994, 0.096, 13.191], [9.396, 4.462, 7.198], [3.379, 2.687, 12.542], [4.3, 1.359, 10.592], [6.806, 7.455, 6.592], [1.114, 6.364, 7.486], [6.284, 1.548, 8.971], [2.072, 2.208, 9.074], [2.573, 7.153, 5.456], [4.028, 4.717, 9.078], [5.128, 5.672, 8.425], [0.202, 3.858, 10.12], [10.11, 8.26, 9.749], [6.64, 1.864, 7.406], [7.368, 5.939, 6.336], [2.826, 2.114, 17.307], [3.308, 2.836, 14.157], [9.89, 7.339, 13.35], [10.013, 0.322, 11.618], [9.496, 8.738, 6.664], [3.752, 9.564, 6.008], [1.523, 3.654, 6.964], [4.006, 5.752, 14.32], [0.58, 2.339, 9.678], [4.346, 4.025, 10.482], [0.493, 5.216, 5.268], [6.047, 6.538, 10.616], [6.892, 3.44, 7.129], [0.125, 10.218, 12.945], [9.544, 8.254, 8.225], [1.056, 6.641, 5.894], [9.368, 7.176, 10.76], [9.987, 9.708, 10.375], [0.542, 1.432, 10.986], [3.296, 7.754, 7.873], [2.926, 1.389, 6.747], [8.011, 1.134, 7.008], [4.69, 2.558, 14.935], [4.553, 2.714, 11.443], [10.473, 7.84, 5.711], [5.292, 7.533, 5.976], [9.605, 1.288, 6.98], [10.063, 10.273, 6.599], [5.247, 0.448, 9.689], [0.107, 3.94, 6.26], [7.954, 8.522, 6.122], [10.096, 2.412, 5.872], [5.966, 6.647, 12.23], [3.154, 9.313, 20.933], [5.672, 7.499, 18.854], [1.89, 4.107, 22.914], [8.609, 0.606, 24.296], [7.54, 1.59, 17.884], [4.608, 7.612, 22.721], [3.363, 0.608, 24.306], [6.024, 2.358, 23.196], [5.602, 4.654, 18.904], [9.523, 3.888, 17.078], [1.457, 2.468, 18.955], [9.86, 4.11, 22.71], [0.586, 2.481, 20.937], [9.859, 0.609, 22.714], [4.659, 2.361, 24.672], [8.092, 5.441, 17.64], [4.608, 0.612, 22.718], [0.776, 5.858, 23.196], [8.248, 2.58, 16.326], [7.808, 0.394, 19.71], [8.16, 7.916, 19.467], [9.858, 7.609, 22.711], [1.889, 7.61, 22.916], [4.885, 10.159, 18.848], [9.907, 2.361, 24.67], [7.467, 9.359, 24.72], [7.466, 5.854, 24.725], [6.722, 9.345, 18.952], [6.024, 9.358, 23.198], [3.0, 3.804, 19.394], [8.789, 2.973, 18.893], [2.216, 2.358, 24.732], [9.786, 7.412, 20.566], [9.472, 0.892, 20.671], [7.282, 10.186, 17.265], [2.217, 9.359, 24.731], [0.093, 9.354, 20.938], [3.361, 7.608, 24.308], [7.138, 0.608, 22.904], [4.609, 4.116, 22.72], [1.888, 0.608, 22.918], [3.297, 5.947, 20.734], [0.776, 2.358, 23.2], [5.284, 2.362, 20.979], [7.06, 6.054, 19.264], [5.837, 5.928, 21.081], [9.908, 9.354, 24.67], [8.612, 7.604, 24.297], [9.585, 3.964, 20.607], [7.465, 2.356, 24.719], [4.427, 0.488, 20.574], [4.368, 7.717, 20.559], [0.775, 9.357, 23.199], [1.943, 5.87, 19.207], [7.139, 4.108, 22.906], [0.502, 7.418, 18.982], [8.511, 2.468, 21.341], [8.517, 5.671, 20.596], [7.135, 7.606, 22.912], [3.361, 4.108, 24.307], [9.907, 5.855, 24.667], [8.612, 4.105, 24.295], [0.55, 5.796, 21.051], [2.678, 1.071, 19.8], [4.658, 5.859, 24.682], [5.824, 9.29, 21.063], [2.215, 5.859, 24.727], [4.578, 4.256, 20.61], [0.174, 0.777, 19.019], [3.017, 7.713, 18.945], [4.66, 9.361, 24.677], [6.021, 5.856, 23.203], [0.494, 2.411, 16.897], [1.014, 8.782, 14.313], [0.433, 4.345, 18.803], [6.822, 1.868, 14.121], [4.01, 7.517, 16.719], [2.093, 1.925, 14.744], [1.013, 5.303, 11.494], [2.916, 5.61, 17.434], [5.058, 5.61, 15.58], [4.423, 3.788, 17.116], [4.92, 5.646, 12.924], [1.683, 9.557, 19.082], [3.136, 7.083, 14.443], [1.565, 10.393, 16.548], [7.883, 2.818, 10.679], [7.537, 6.394, 12.671], [9.765, 5.079, 15.518], [8.293, 6.556, 15.632]]}, "structure_after_r2SCAN": {"cell_angstrom": [10.5, 10.5, 30.0], "elements": "Si Si O O Si O Si O Si Si O O O O O O Si O O Si O O Si O O O O O Si O O O O Si O O Si Si O O Si O Si Si O O Si Si O O O O O O Si O O O O O O O Si O O Si O Si Si O O Si O O O Hf Hf O Hf Hf O Hf Hf O O O O O O Hf O O O O O O O O O Hf Hf O O O Hf Hf O O O Hf O O O O Hf O Hf O O Hf Hf O Hf Hf Hf Hf O O O O O Hf O Hf O O O O O Hf O O O Hf O Pb O Pb Pb O Pb O O Th O Th O O Pb O O Pb", "tags": "101011110001111000100001101100000001100111100011101010011100011000010001112212221112122122111221222121121112122221211122121121211122221121211122111111111111111111", "positions_angstrom": [[1.462, 2.208, 16.278], [3.743, 7.962, 6.308], [7.991, 8.858, 12.224], [6.683, 7.696, 8.204], [8.678, 7.384, 12.123], [1.157, 7.667, 9.716], [6.47, 9.538, 12.196], [2.718, 5.641, 9.413], [7.82, 4.75, 7.362], [2.595, 2.684, 7.638], [5.491, 1.182, 6.475], [2.641, 4.836, 13.99], [5.705, 3.102, 17.543], [6.022, 2.806, 12.129], [6.098, 9.938, 10.613], [7.615, 5.301, 8.88], [2.109, 6.927, 8.618], [10.08, 1.79, 8.474], [5.548, 8.232, 12.565], [6.416, 6.373, 9.088], [4.412, 10.348, 8.437], [3.906, 3.559, 7.957], [4.159, 0.345, 6.9], [8.706, 1.044, 11.839], [6.126, 0.129, 13.26], [9.396, 4.462, 7.198], [3.31, 2.795, 12.502], [4.317, 1.374, 10.626], [6.806, 7.455, 6.592], [1.114, 6.364, 7.486], [6.284, 1.548, 8.971], [2.072, 2.208, 9.074], [2.573, 7.153, 5.456], [4.028, 4.717, 9.078], [5.128, 5.672, 8.425], [0.143, 3.734, 10.304], [10.075, 8.209, 9.733], [6.64, 1.864, 7.406], [7.368, 5.939, 6.336], [2.606, 2.907, 17.236], [3.078, 3.239, 14.046], [10.03, 7.059, 12.921], [10.1, 0.211, 11.649], [9.496, 8.738, 6.664], [3.752, 9.564, 6.008], [1.523, 3.654, 6.964], [3.652, 6.167, 13.981], [0.588, 2.286, 9.727], [4.431, 4.027, 10.46], [0.493, 5.216, 5.268], [6.017, 6.65, 10.584], [6.892, 3.44, 7.129], [0.216, 10.015, 12.925], [9.544, 8.254, 8.225], [1.056, 6.641, 5.894], [9.156, 7.124, 10.551], [9.938, 9.63, 10.396], [0.649, 1.252, 10.945], [3.296, 7.754, 7.873], [2.926, 1.389, 6.747], [8.011, 1.134, 7.008], [4.409, 3.128, 14.926], [4.554, 2.744, 11.468], [10.473, 7.84, 5.711], [5.292, 7.533, 5.976], [9.605, 1.288, 6.98], [10.063, 10.273, 6.599], [5.255, 0.464, 9.703], [0.107, 3.94, 6.26], [7.954, 8.522, 6.122], [10.096, 2.412, 5.872], [5.92, 6.72, 12.19], [2.881, 10.144, 20.805], [5.366, 8.365, 18.635], [1.59, 4.964, 22.811], [8.31, 1.463, 24.193], [7.465, 2.442, 17.687], [4.309, 8.469, 22.618], [3.063, 1.465, 24.203], [5.724, 3.215, 23.092], [5.282, 5.488, 18.792], [9.363, 4.79, 17.0], [1.197, 3.297, 18.906], [9.561, 4.967, 22.607], [0.29, 3.333, 20.85], [9.56, 1.466, 22.611], [4.359, 3.218, 24.569], [7.706, 6.285, 17.482], [4.309, 1.469, 22.615], [0.477, 6.715, 23.093], [8.19, 3.466, 16.126], [7.556, 1.256, 19.526], [7.837, 8.762, 19.342], [9.558, 8.466, 22.608], [1.59, 8.467, 22.813], [4.657, 11.103, 18.716], [9.608, 3.218, 24.567], [7.168, 10.216, 24.617], [7.167, 6.711, 24.622], [6.449, 10.236, 18.772], [5.724, 10.215, 23.095], [2.706, 4.644, 19.341], [8.51, 3.92, 18.732], [1.917, 3.216, 24.628], [9.457, 8.258, 20.469], [9.178, 1.726, 20.584], [7.097, 11.017, 17.068], [1.918, 10.216, 24.627], [-0.245, 10.201, 20.824], [3.062, 8.465, 24.205], [6.839, 1.465, 22.801], [4.309, 4.973, 22.617], [1.589, 1.465, 22.815], [3.003, 6.813, 20.643], [0.477, 3.215, 23.096], [4.976, 3.216, 20.859], [6.732, 6.908, 19.149], [5.542, 6.811, 20.951], [9.609, 10.212, 24.567], [8.313, 8.462, 24.194], [9.295, 4.821, 20.51], [7.166, 3.213, 24.616], [4.15, 1.339, 20.471], [4.086, 8.571, 20.454], [0.476, 10.214, 23.096], [1.643, 6.709, 19.138], [6.84, 4.965, 22.802], [0.195, 8.248, 18.901], [8.207, 3.321, 21.187], [8.213, 6.517, 20.448], [6.836, 8.463, 22.809], [3.062, 4.965, 24.204], [9.608, 6.713, 24.564], [8.312, 4.963, 24.192], [0.245, 6.649, 20.947], [2.389, 1.902, 19.722], [4.359, 6.716, 24.579], [5.54, 10.135, 20.924], [1.916, 6.716, 24.624], [4.28, 5.112, 20.516], [-0.149, 1.658, 18.932], [2.746, 8.54, 18.796], [4.361, 10.218, 24.573], [5.722, 6.713, 23.1], [0.294, 3.252, 16.821], [0.762, 8.437, 14.344], [0.17, 5.193, 18.719], [6.488, 1.974, 14.365], [3.706, 8.202, 16.69], [1.821, 2.438, 14.698], [1.011, 5.383, 11.657], [2.602, 6.384, 17.339], [4.526, 6.224, 15.355], [4.179, 4.522, 17.015], [4.753, 5.798, 12.785], [1.356, 10.387, 18.996], [2.712, 7.417, 13.673], [1.321, 11.18, 16.742], [7.957, 2.773, 10.832], [7.472, 6.356, 12.625], [9.781, 6.302, 15.764], [8.064, 7.533, 15.737]]}, "run_times": ["melt and quench of 2 cells with the learned potential PET-MAD, 64 runs (162 atoms): 2,107 to 6,017 s each on 4 vCPUs (AMD EPYC, Intel Xeon).", "r²SCAN relaxation, 128 runs (162 atoms): 150 to 1,161 s each on 16 vCPUs (AMD EPYC, Intel Xeon).", "HSE06 single point, 4 runs (162 atoms): 513 to 1,019 s each on 16 vCPUs (AMD EPYC, Intel Xeon)."]}